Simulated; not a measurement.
{"series": "Rh(acac)(CO)2* → Rh(CH3C(O)CHC(CH2)O)(CO)2* + H* (acac is acetylacetonate, C5H7O2), on the clean faces of conductors", "what_changes": "the face", "about": "These values are gathered from the members' own records, and the series may have further members that aren't given here. A pair of members is compared in the methods that have both. The methods disagree on it if two put it in opposite orders, each by more than any stated margin, and it's otherwise too close to tell if one is within that margin. Signs are counted likewise. A percentage is null where the mean size is within the margin. Agreement between methods doesn't show that they're right.", "quantities": [{"quantity": "the reaction's energy, in eV", "methods_and_checks": ["Plane-wave PAW DFT. rev-vdW-DF2 made the structures and vibrations, from starts that learned potentials proposed, and r²SCAN+rVV10, optB88-vdW and RPBE are single points on those structures. optB88-vdW is close kin to rev-vdW-DF2, so their agreement shows little, and RPBE has no dispersion, so it binds large fragments too weakly. A star marks what is adsorbed. Each fragment is alone in its cell on a clean face, where a film that grows is crowded and rough. Energies are electronic, with no zero-point energy unless they say so. Against 9 binding energies of H, O and small molecules on Ru, Rh and Ir, derived from measurements, the mean absolute error was 0.33 eV (29% of the mean size) in rev-vdW-DF2, 0.49 (43%) in r²SCAN+rVV10, 0.33 (29%) in optB88-vdW and 0.29 (25%) in RPBE. In rev-vdW-DF2, all of them were too strong. RPBE's error is mostly that of NH₃ and two alkanes, which it binds too weakly or not at all. In rev-vdW-DF2, 7 differences between them of over 0.2 eV (0.61 on average) were 25% off, and 100% had the right sign. So rev-vdW-DF2 missed our pass mark (0.2 eV and 25%, with differences under 50% off and 85% right in sign). Trends between faces are barely tested. No measured case had a halogen, a precursor or a large ligand, or was on Mo or a compound. In all 26 whole reactions that were checked against tabulated enthalpies (of metal halides, carbonyls and RuO₄), all four methods put the way from the gaseous precursor to the film too far uphill, by a mean 1.6 to 1.9 eV a molecule (47% to 57% of the mean size). Their spread doesn't show this error, and how it's shared among the steps is unknown."], "members": [{"member": "MnP-type RhSi(011)", "rev-vdW-DF2": -0.12, "r²SCAN+rVV10": -0.19, "optB88-vdW": -0.18, "RPBE": -0.19}, {"member": "Rh(100)", "rev-vdW-DF2": -0.14, "r²SCAN+rVV10": -0.26, "optB88-vdW": -0.08, "RPBE": 0.04}, {"member": "Rh(111)", "rev-vdW-DF2": -0.44, "r²SCAN+rVV10": -0.55, "optB88-vdW": -0.37, "RPBE": -0.31}, {"member": "Rh(211)", "rev-vdW-DF2": -0.28, "r²SCAN+rVV10": -0.4, "optB88-vdW": -0.18, "RPBE": 0.03}], "agreement": {"margin": 0.05, "all methods but RPBE": {"on_each_member's_sign": {"agree": 4, "disagree": 0}, "on_each_pair's_order": {"agree": 4, "disagree": 1, "too_close_to_tell": 1}}, "all methods": {"on_each_member's_sign": {"agree": 2, "disagree": 0, "too_close_to_tell": 2}, "on_each_pair's_order": {"agree": 3, "disagree": 2, "too_close_to_tell": 1}}, "r²SCAN+rVV10 against rev-vdW-DF2": {"on_each_member's_sign": {"agree": 4, "disagree": 0}, "on_each_pair's_order": {"agree": 5, "disagree": 0, "too_close_to_tell": 1}, "mean_difference": -0.105, "mean_absolute_difference_as_percent_of_the_mean_size": 42.9, "mean_absolute_difference_in_changes_between_members_as_percent_of_their_mean_size": 14.5}, "optB88-vdW against rev-vdW-DF2": {"on_each_member's_sign": {"agree": 4, "disagree": 0}, "on_each_pair's_order": {"agree": 4, "disagree": 0, "too_close_to_tell": 2}, "mean_difference": 0.0425, "mean_absolute_difference_as_percent_of_the_mean_size": 29.6, "mean_absolute_difference_in_changes_between_members_as_percent_of_their_mean_size": 44.5}, "RPBE against rev-vdW-DF2": {"on_each_member's_sign": {"agree": 2, "disagree": 0, "too_close_to_tell": 2}, "on_each_pair's_order": {"agree": 3, "disagree": 1, "too_close_to_tell": 2}, "mean_difference": 0.138, "mean_absolute_difference_as_percent_of_the_mean_size": 70.4, "mean_absolute_difference_in_changes_between_members_as_percent_of_their_mean_size": 108.2}}}, {"quantity": "the barrier, as the rise from the reactants to the highest of them, the top and the products, in eV", "methods_and_checks": ["Plane-wave PAW DFT. rev-vdW-DF2 made the structures and vibrations, from starts that learned potentials proposed, and r²SCAN+rVV10, optB88-vdW and RPBE are single points on those structures. optB88-vdW is close kin to rev-vdW-DF2, so their agreement shows little, and RPBE has no dispersion, so it binds large fragments too weakly. A star marks what is adsorbed. Each fragment is alone in its cell on a clean face, where a film that grows is crowded and rough. Energies are electronic, with no zero-point energy unless they say so. Against 15 barriers of small molecules on Ru, Rh, Ir and NiAl, derived from measurements (three are those of functionals that match molecular beams, one of them RPBE), the mean absolute error was 0.41 eV (46% of the mean size) in rev-vdW-DF2, 0.50 (55%) in r²SCAN+rVV10, 0.35 (39%) in optB88-vdW and 0.16 (18%) in RPBE. On average rev-vdW-DF2 put the 7 from the gas 0.56 eV (77%) too low, the 5 splittings on the surface 0.29 eV (31%) too low and the 3 recombinations 0.28 eV (22%) too high. In rev-vdW-DF2, 29 differences between them of over 0.2 eV (0.87 on average) were 58% off, and 86% had the right sign. So rev-vdW-DF2 missed our pass mark (0.2 eV and 25%, with differences under 50% off and 85% right in sign). RPBE met it. Trends between faces are barely tested. No measured case had a halogen, a precursor or a large ligand, or was on Mo or a silicide. In all 26 whole reactions that were checked against tabulated enthalpies (of metal halides, carbonyls and RuO₄), all four methods put the way from the gaseous precursor to the film too far uphill, by a mean 1.6 to 1.9 eV a molecule (47% to 57% of the mean size). Their spread doesn't show this error, and how it's shared among the steps is unknown."], "members": [{"member": "MnP-type RhSi(011)", "rev-vdW-DF2": 0.38, "r²SCAN+rVV10": 0.33, "optB88-vdW": 0.33, "RPBE": 0.32}, {"member": "Rh(100)", "rev-vdW-DF2": 0.5, "r²SCAN+rVV10": 0.51, "optB88-vdW": 0.53, "RPBE": 0.44}, {"member": "Rh(111)", "rev-vdW-DF2": 0.35, "r²SCAN+rVV10": 0.33, "optB88-vdW": 0.43, "RPBE": 0.42}, {"member": "Rh(211)", "rev-vdW-DF2": 0.53, "r²SCAN+rVV10": 0.47, "optB88-vdW": 0.67, "RPBE": 0.84}], "agreement": {"margin": 0.05, "all methods but RPBE": {"on_each_member's_sign": {"agree": 4, "disagree": 0}, "on_each_pair's_order": {"agree": 4, "disagree": 0, "too_close_to_tell": 2}}, "all methods": {"on_each_member's_sign": {"agree": 4, "disagree": 0}, "on_each_pair's_order": {"agree": 3, "disagree": 0, "too_close_to_tell": 3}}, "r²SCAN+rVV10 against rev-vdW-DF2": {"on_each_member's_sign": {"agree": 4, "disagree": 0}, "on_each_pair's_order": {"agree": 4, "disagree": 0, "too_close_to_tell": 2}, "mean_difference": -0.03, "mean_absolute_difference_as_percent_of_the_mean_size": 8.0, "mean_absolute_difference_in_changes_between_members_as_percent_of_their_mean_size": 36.4}, "optB88-vdW against rev-vdW-DF2": {"on_each_member's_sign": {"agree": 4, "disagree": 0}, "on_each_pair's_order": {"agree": 4, "disagree": 0, "too_close_to_tell": 2}, "mean_difference": 0.05, "mean_absolute_difference_as_percent_of_the_mean_size": 17.0, "mean_absolute_difference_in_changes_between_members_as_percent_of_their_mean_size": 93.9}, "RPBE against rev-vdW-DF2": {"on_each_member's_sign": {"agree": 4, "disagree": 0}, "on_each_pair's_order": {"agree": 3, "disagree": 0, "too_close_to_tell": 3}, "mean_difference": 0.065, "mean_absolute_difference_as_percent_of_the_mean_size": 28.4, "mean_absolute_difference_in_changes_between_members_as_percent_of_their_mean_size": 187.9}}}]}